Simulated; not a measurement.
{"formula": "MgCdTe2", "space_group": "P-4m2", "property": "Bader charges", "method": {"name": "r²SCAN+rVV10, with Bader's analysis of the density", "program": "our DFT code", "known_error": "In our tests on over 100 crystals, our DFT code's and VASP's mean charges of an element differed by 0.01 e in the median, and by about 0.3 e at most, in perchlorates, where our DFT code's match a calculation with all the electrons."}, "notes": ["A Bader charge is not an oxidation state: in a salt it's usually smaller, and in an alloy it also counts how the atoms share the space.", "Our own script averages the atoms' charges, and gives any maximum of the density on a bond between two like atoms of a non-metal or metalloid to those atoms.", "The values leave out spin–orbit coupling.", "The remaining notes are on the crystal's structure and ground state.", "The gap in r²SCAN+rVV10 is typically 20 to 30% too narrow, by our tests.", "With spin–orbit coupling a gap in r²SCAN+rVV10 is usually too narrow, so it needn't be nearer the real one than the gap without."], "structure": {"cell": {"a": 4.589, "c": 6.454}, "sites": [["Mg", "1a", 0, 0, 0], ["Cd", "1c", 0.5, 0.5, 0.5], ["Te", "2g", 0, 0.5, 0.2445]], "relaxed_in": "r²SCAN+rVV10", "starting_structure": "a calculated one from the Materials Project"}, "values": {"mean_charges_e": {"Mg": 1.6, "Cd": 0.62, "Te": -1.11}, "mean_basin_volumes_Å3": {"Mg": 7.6, "Cd": 24.5, "Te": 51.9}}, "ground_state": {"method": "r²SCAN+rVV10", "program": "our DFT code", "energy_above_hull_meV_per_atom": 3, "magnetic_order": "none"}, "run_times": {"this_property": ["Our DFT code, r²SCAN+rVV10 single point with Bader charges (4 atoms, 256 k-points): 7 s on 4 vCPUs (AMD EPYC)."]}}